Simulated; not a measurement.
{"step": "SiCl3F* → SiCl3* + F*", "face": "CsCl-type RuSi(110)", "about": "Part of a network of reactions for the thermal atomic layer deposition of RuSi on itself. The slab was cut from the crystal at rev-vdW-DF2's lattice (a = 2.931 Å), and is 6.3 Å thick, with its lowest 50% of atoms held and Ru and Si outermost. In rev-vdW-DF2 it had the lowest surface energy of 8 endings of 5 low-index faces that aren't polar, each in its smallest cell, at chemical potentials midway between those of the film's equilibria with its two neighbouring solids. In rev-vdW-DF2's tests of this slab with Cl, CO and an adatom, a finer k-mesh than the energies' moved an energy of adsorption by up to 0.03 eV (1.5%), a wider cell (where the site was the same) by 0.02 eV (1.1%), and more held layers by 0.04 eV (2.2%), where the percentages are of those energies' mean size. The film is taken to be this form of the crystal, though it may grow in another, or be amorphous.", "method": "Plane-wave PAW DFT in our DFT code. rev-vdW-DF2 made the structures and vibrations, from starts that learned potentials proposed, and r²SCAN+rVV10, optB88-vdW and RPBE are single points on those structures. optB88-vdW is close kin to rev-vdW-DF2, so their agreement shows little, and RPBE has no dispersion, so it binds large fragments too weakly. A star marks what is adsorbed. Each fragment is alone in its cell on a clean face, where a film that grows is crowded and rough. Energies are electronic, with no zero-point energy unless they say so. The slab is Ru32Si32, with its lowest 32 atoms held, in a cell of 0.97 nm² by 25 Å, with a dipole correction. Its k-mesh is 2×2 shifted for structures and 3×3 for energies, which are extrapolated from a Gaussian smearing of 0.2 eV. Each energy had a search for lower electronic states. rev-vdW-DF2's also tested for a magnet, and the other methods have spin only where it found one. Wavenumbers are with the slab held still, so by the reduced mass the stretch of a bond to one of its atoms is too low, by up to about half where that atom is much the lighter. Reactants and products are each at their lowest found, and apart, from runs that aren't among those timed here. For a metal complex that any cycle doses, a whole silane, H2, O2, O3 and N2O, that is only among the forms in which it lands from the gas. Free molecules and solids were relaxed in rev-vdW-DF2 too, in cells and meshes of their own, and each method has one cutoff for them and the slab. Atoms count as bonded within 1.22 times the sum of their covalent radii plus 0.1 Å, and hollows of different stacking aren't told apart.", "search": "The learned potential PET-MAD began 18 scans and 40 guesses with the bonds half made, and refined the lowest. Another learned potential climbed from 32 copies of the lowest tops. DFT tried 1 of the lowest paths, and a lower one may exist. Moves between sites and conformers are taken to be faster than the step. One calculator jumped between all these structures, which is the likely cause of any warning on its trajectory's energy.", "known_errors": ["Against 15 barriers of small molecules on Ru, Rh, Ir and NiAl, derived from measurements (three are those of functionals that match molecular beams, one of them RPBE), the mean absolute error was 0.41 eV (46% of the mean size) in rev-vdW-DF2, 0.50 (55%) in r²SCAN+rVV10, 0.35 (39%) in optB88-vdW and 0.16 (18%) in RPBE. On average rev-vdW-DF2 put the 7 from the gas 0.56 eV (77%) too low, the 5 splittings on the surface 0.29 eV (31%) too low and the 3 recombinations 0.28 eV (22%) too high. In rev-vdW-DF2, 29 differences between them of over 0.2 eV (0.87 on average) were 58% off, and 86% had the right sign. So rev-vdW-DF2 missed our pass mark (0.2 eV and 25%, with differences under 50% off and 85% right in sign). RPBE met it. Trends between faces are barely tested. No measured case had a halogen, a precursor or a large ligand, or was on Mo or a silicide.", "A random 162 steps were searched again on PET-MAD alone, about three times as hard and from another seed. In rev-vdW-DF2 its top was over 0.1 eV lower (about 14% of a typical barrier) in 24, and that much higher in 11. Only 10 of the lower ones were converged saddles that lead to the products, and those were at most 0.5 eV lower.", "As a test of the program alone, VASP made r²SCAN+rVV10 single points on the same structures for 1099 steps of smaller fragments without spin. Its barriers differed from our DFT code's by a mean 0.004 eV (0.6% of their mean size), and by at most 0.03."], "outcome": "On the lowest proposed path DFT couldn't converge this step's saddle, so the barrier is only an estimate, which may be too high or too low. The top is no stationary point: DFT relaxed it with its reacting coordinates held where PET-MAD's path was highest, and with springs on any other bond within the adsorbate that was about to part. Its distances from the slab were held too, as a first relaxation slid away from that point or was otherwise unsound. ", "reaction_energy_eV": {"rev-vdW-DF2": -0.66, "r²SCAN+rVV10": -0.55, "optB88-vdW": -0.7, "RPBE": -0.37, "range": "0.33 eV, 58% of their mean size (0.15 eV without RPBE)", "signs": "agree"}, "in_rev-vdW-DF2": {"apart": {"SiCl3F*": "no bond to the slab", "SiCl3*": "Cl to 1 Ru; Si to 1 Ru", "F*": "F to 1 Si"}, "at_the_top": {"bonds_to_the_slab_Å": {"Si2–Ru(s)": [2.36], "Si2–Si(s)": [2.54], "Cl3–Ru(s)": [2.58], "Cl4–Ru(s)": [2.54]}, "own_bonds_Å": {"F1–Si2": 1.67, "Si2–Cl3": 2.49, "Si2–Cl4": 2.58, "Si2–Cl5": 2.06}, "bader_charge_e": -0.58, "bader_charges_e": {"F1": -0.84, "Si2": 1.99, "Cl3": -0.52, "Cl4": -0.51, "Cl5": -0.7}, "work_function_eV": {"clean": 5.14, "with_it": 5.48}, "d_band_centre_of_the_bonded_atoms_when_clean_eV": -1.33, "largest_move_of_a_slab_atom_Å": 0.26, "wavenumbers_cm-1": "95i 31 55 74 78 115 127 163 176 196 208 286 294 531 693"}}, "notes": ["SiCl3F* is taken as it lands from the gas, with no full bond from its Si to the slab. A form with one may be much lower, and may be the one in which it lands on another face.", "In RPBE the reactant lies above the free molecule at this structure, so that method's rates here mean little."], "run_times": ["a search for a fragment's poses with the learned potential PET-MAD (69 atoms): 298 s on 16 vCPUs (Intel Xeon).", "a search for a step's saddles with the learned potential PET-MAD (69 atoms): 1,452 s on 16 vCPUs (AMD EPYC).", "rev-vdW-DF2 search for a saddle and its ends in our DFT code, with the learned potential PET-MAD choosing the steps (69 atoms): 2,202 s on 16 vCPUs (AMD EPYC).", "rev-vdW-DF2 relaxation of a slab in our DFT code (64 atoms): 22 s on 16 vCPUs (AMD EPYC).", "rev-vdW-DF2 single point on a slab in our DFT code, with a search for lower electronic states, 3 runs (64 to 69 atoms): 13 to 164 s each on 16 vCPUs (AMD EPYC).", "r²SCAN+rVV10 single point on a slab in our DFT code, with a search for lower electronic states, 2 runs (64 to 69 atoms): 79 to 219 s each on 16 vCPUs (AMD EPYC, Intel Xeon).", "optB88-vdW single point on a slab in our DFT code, with a search for lower electronic states, 2 runs (64 to 69 atoms): 22 to 60 s each on 16 vCPUs (AMD EPYC, Intel Xeon).", "RPBE single point on a slab in our DFT code, with a search for lower electronic states, 2 runs (64 to 69 atoms): 19 to 31 s each on 16 vCPUs (AMD EPYC).", "searches for saddles and their ends with a learned potential, and not DFT (69 atoms): 24 s on one shared H100.", "rev-vdW-DF2 relaxation of a held top in our DFT code, with the learned potential PET-MAD choosing the steps (69 atoms): 147 s on 16 vCPUs (Intel Xeon).", "rev-vdW-DF2 force constants of an adsorbate by finite differences in our DFT code (69 atoms): 267 s on 16 vCPUs (AMD EPYC)."]}